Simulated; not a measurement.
{"reaction": "[TeO(HO₂)(OH)₄]⁻ + H₂O₂ ⇌ [TeO(HO₂)₂(OH)₃]⁻ + H₂O", "what": "Exchange of hydroxide, oxide or water for H₂O₂, to give Te(VI) with 2 × peroxide, at a net charge of −1", "ligand": {"name": "peroxide", "as_a_neutral_molecule": "H₂O₂", "SMILES_without_its_movable_protons,_and_with_its_donors_numbered": "[O-:1][O-:2]"}, "about": "An equilibrium in water at 25 °C and infinite dilution, of the sort that decides what wet etches, cleans and polishes dissolve and keep in solution. A complex here has one central atom, and is given in its lowest form found, with whatever number of bound waters that has. Ions and ligands are crossed to fill series, so many of these species would really precipitate, polymerise or react further, or form too slowly to be seen, and none of that is considered.", "series": ["Exchange of hydroxide, oxide or water for H₂O₂, to give M(VI) with 2 × peroxide, at a net charge of −1", "Exchange of hydroxide, oxide or water for L, with a charge of 0, to give Te(VI) with 2 × L, at a net charge of −1", "Exchange of hydroxide, oxide or water for H₂O₂, to give Te(VI) with n × peroxide, at a net charge of −1", "Exchange of hydroxide, oxide or water for H₂O₂, to give Te(VI) with 2 × peroxide, at a net charge of q"], "method": {"solvent": "There are two models of the water, both inside a continuum. The fuller one gives each solute 12 explicit outer waters, beyond any that are bound to its centre. The other has no outer waters. The continuum has no hydrogen bonds, and hydrates small or highly charged ions too weakly, so without outer waters a reaction that neutralises charge is often too favourable by many powers of ten.", "structures": "The learned potential OrbMol-v2, with a cheap continuum and corrections from DFT, searched the number of bound waters, the donors, the protons' places, the shape and the conformation. The lowest forms were then relaxed in B3LYP-D4 by PySCF, in C-PCM water with SMD's radii, with def2-SVP on H to F, def2-TZVP on heavier atoms (less the main groups' f functions), and diffuse functions on N, chalcogens and halogens. They were ranked by their free energy in ωB97M-V, the main method, less 8 kJ/mol for each bound water, which is our estimate of its gain from outer waters. The lowest was given outer waters, as were any close second and any likely form with one or two more bound waters, which may last only among outer ones. The lowest of those was then taken, by that method and the potential's vibrations, or by DFT's own where those were in doubt. It's used in every method. The model with no outer waters uses the form from which that cluster was begun, which needn't be its own lowest. Except under its clusters, a species is described below as it is with no outer waters.", "outer_waters": "The learned potential searched about 250 arrangements of the outer waters on that form, and B3LYP-D4 relaxed the whole of the likeliest cluster in which the solute keeps its protons and ligands. Its vibrations are from one-sided differences of DFT's forces, less the potential's estimate of their anharmonic error. A solute X has the chemical potential of X(H₂O)₁₂, less that of (H₂O)₁₂ at a twelfth of the liquid's concentration. One minimum so stands for the liquid's many arrangements. Bound waters may come off as it relaxes, which leaves more than 12 outer ones, and those further ones are subtracted at water's own chemical potential. The solute's conformation isn't searched again among the waters, so it may keep an inner hydrogen bond that they would really open. A free ligand, or an ion with only water's ligands, usually has the mean of two or three independent searches. Any CCSD(T) value with outer waters is ωB97M-V's, plus what CCSD(T) changes in the reaction without them, in which each proton is for this counted as H₃O⁺ less H₂O. There is none if a species has another form among the waters.", "free_energies": "All methods share the terms for nuclear motion: a rigid rotor with B3LYP-D4's unscaled harmonic vibrations, from differences of its forces, with Grimme's free-rotor entropy for modes under about 100 cm⁻¹. Small imaginary wavenumbers, which waters' nearly free turns often give, count as real. The terms include the spin's multiplicity and the symmetry number, which for a complex and its clusters is that of its donors on the nearest ideal polyhedron, halved if it's chiral and its ligand isn't. A linear complex has the whole molecule's, if that is larger. Other forms, conformers and orbital degeneracy aren't counted. Solutes are at 1 mol/L, and water is the pure liquid.", "energies": "Final energies are single points by PySCF, in the def2-TZVPD basis with density fitting, in SMD's continuum of water at 25 °C, with SMD18's radii for Br and I and at least 2 Å for each metal. Elements past Kr have def2's scalar-relativistic core potentials, and there is no other relativity, no spin–orbit coupling and no counterpoise correction. The second continuum is C-PCM, with 1.2 times the van der Waals radii (1.32 Å for H, and at least 2.4 Å for metals) and no surface tensions. The values in a vacuum are on the same structures. There most ions with two or more negative charges don't bind their last electrons, which only the basis holds in. CCSD(T) is a composite estimate of its basis limit in a vacuum, with ωB97M-V's solvation energy added: Hartree–Fock in quadruple zeta, MP2's correlation extrapolated from triple and quadruple zeta (both by PySCF), and Psi4's DLPNO-CCSD(T) less its local MP2 in triple zeta, with its normal cut-offs, but for a tight one on pairs and looser ones on triples. The bases are jun-cc-pV(n+d)Z for H, B to F and Al to Cl, cc-pwCVnZ for the d block, and aug-cc-pwCVnZ less its highest diffuse shell for the heavier p block, with core potentials from Cu on. The d block's outer cores and the heavier p block's d shells are correlated, and other cores are frozen. On 14 small reactions of ours, the local approximation was 0.014 eV (0.6% of their mean size) from canonical CCSD(T) on average, and at most 0.04 eV (3%), and bound every complex a little too weakly.", "water": "With outer waters, a water molecule's chemical potential is the step from (H₂O)₁₂ to (H₂O)₁₃, by the means of about 16 searches of each. Without them, it's that of one molecule in the continuum, at 55.34 mol/L.", "properties": "Charges, spins and Wiberg's bond orders are of ωB97M-V's orbitals in SMD, in intrinsic atomic orbitals that are built on the free atoms' Hartree–Fock orbitals. The frontier levels are that calculation's too, where the lowest empty one is often a diffuse state, and the dipole is about the centre of mass.", "tests": "Of 464 species that were searched again with twice the starts, 13 came out over 14 kJ/mol lower with outer waters, which is 2.5 powers of ten in a constant, and 13 as much higher. The largest fall was 25 kJ/mol. Of 925 searches of outer waters on ions that had several, 1 ended over 25 kJ/mol above their middle one, or the lower of two. Such a stray is left out, but wouldn't be noticed in a complex with a ligand, which nearly always has only one. In 189 reactions with no outer waters, ωB97M-V/def2-QZVPPD was 2.9 kJ/mol from the main method on average (4.2% of their free energies' mean size). In 189 reactions with no outer waters, ωB97M-V by Psi4 was 0.9 kJ/mol from the main method on average (1.3% of their free energies' mean size).", "runs": "The runs below include those on rival forms, whose warnings needn't apply to the forms that are used."}, "results": [{"model": "with 12 outer waters", "equation": "[TeO(HO₂)(OH)₄]⁻ + H₂O₂ ⇌ [TeO(HO₂)₂(OH)₃]⁻ + H₂O", "known_error": "We found too few measured constants of this sort to check it. As a rough guide, this is the check of our binding constants. Against 553 binding constants that were measured, or follow from measured constants, ωB97M-V's values with 12 outer waters were 2.5 powers of ten off on average (50% of their mean size), with a mean error of +1.8.", "scatter": "Independent searches of one solute's outer waters scatter by about 6 kJ/mol, which here is a standard deviation of about 1.5 in the value.", "log₁₀ K of exchange": {"ωB97M-V": 1.4, "PBE0-D3(BJ)": 1.9, "r²SCAN-D4": 2.6, "CCSD(T)": 2.0}, "agreement": "The 4 methods agree in sign, and span 1.2, or 86% of ωB97M-V's value. They share the structures and the model of the water, whose errors aren't in that spread."}, {"model": "with no outer waters", "equation": "[TeO(HO₂)(OH)₄]⁻ + H₂O₂ ⇌ [TeO(HO₂)₂(OH)₃]⁻ + H₂O", "known_error": "We found too few measured constants of this sort to check it. As a rough guide, this is the check of our binding constants. Against 553 binding constants that were measured, or follow from measured constants, ωB97M-V's values with no outer waters were 9.3 powers of ten off on average (185% of their mean size), with a mean error of +9.3.", "log₁₀ K of exchange": {"ωB97M-V": -0.6, "PBE0-D3(BJ)": 0.0, "r²SCAN-D4": 1.1, "LC-ωPBE-D3(BJ)": -0.9, "CCSD(T)": 0.1}, "agreement": "The 5 methods differ in sign, and span 2.0. They share the structures and the model of the water, whose errors aren't in that spread.", "in_another_continuum": {"ωB97M-V in C-PCM": 0.2}}], "free_energy's_parts_kJ_per_mol": {"ωB97M-V energy in a vacuum": -45.6, "ωB97M-V SMD solvation": 35.9, "B3LYP-D4 nuclear motion, with spin and symmetry": 13.0, "total with no outer waters": 3.4, "ωB97M-V change to the model with outer waters": -11.2, "total with 12 outer waters": -7.9}, "species": [{"species": "[TeO(HO₂)(OH)₄]⁻", "spin": "singlet", "coordination_number": 6, "shape": "octahedral", "opposite_each_other": ["O and OH", "O of HO₂ and OH", "OH and OH"], "bonds_to_the_centre": [{"donor": "O of HO₂", "B3LYP-D4_lengths_Å": [2.09], "ωB97M-V_bond_orders": [0.47]}, {"donor": "O", "B3LYP-D4_lengths_Å": [1.849], "ωB97M-V_bond_orders": [0.94]}, {"donor": "OH", "B3LYP-D4_lengths_Å": [1.986, 2.007, 2.009, 2.012], "ωB97M-V_bond_orders": [0.57, 0.55, 0.55, 0.56]}], "ωB97M-V_charges_e": {"Te": 2.76, "HO₂": -0.54, "OH, on average": -0.52, "O": -1.15}, "the_ligands'_movable_protons_are_on": {"O": 1}, "most_positive_proton": {"on": "O", "ωB97M-V_charge_e": 0.423, "B3LYP-D4_bond_length_Å": 0.976}, "ωB97M-V_levels_eV": {"highest filled": -10.205, "lowest empty": -0.131}, "ωB97M-V_dipole_D": 11.29, "ωB97M-V_SMD_solvation_energy_kJ_per_mol": -333.8, "CCSD_T1_diagnostic": 0.0165, "B3LYP-D4_zero_point_energy_kJ_per_mol": 191.5, "symmetry_number": 1, "searched": {"relaxations by the learned potential": 396, "constitutions ranked by DFT": 39, "forms that DFT began to relax": 9}, "its_clusters_with_outer_waters": [{"hydrogen_bonds_given_to_the_outer_waters": 4, "hydrogen_bonds_taken_from_them": 7, "ωB97M-V_charge_on_them_e": -0.17, "B3LYP-D4_bonds_to_the_centre_Å": {"O of HO₂": [2.079], "O": [1.869], "OH": [1.962, 1.973, 2.012, 2.033]}, "ωB97M-V_chemical_potential_less_that_with_no_outer_waters_kJ_per_mol": -1.4}]}, {"species": "H₂O₂", "spin": "singlet", "the_ligands'_movable_protons_are_on": {"O": 2}, "most_positive_proton": {"on": "O", "ωB97M-V_charge_e": 0.427, "B3LYP-D4_bond_length_Å": 0.975}, "ωB97M-V_most_negative_donor's_charge_e": -0.43, "ωB97M-V_levels_eV": {"highest filled": -11.226, "lowest empty": 1.436}, "ωB97M-V_dipole_D": 2.77, "ωB97M-V_SMD_solvation_energy_kJ_per_mol": -37.8, "CCSD_T1_diagnostic": 0.012, "B3LYP-D4_zero_point_energy_kJ_per_mol": 68.7, "symmetry_number": 2, "searched": {"relaxations by the learned potential": 88, "constitutions ranked by DFT": 1, "forms that DFT began to relax": 1}, "its_clusters_with_outer_waters": [{"hydrogen_bonds_given_to_the_outer_waters": 2, "hydrogen_bonds_taken_from_them": 3, "ωB97M-V_charge_on_them_e": 0.06, "ωB97M-V_chemical_potential_less_that_with_no_outer_waters_kJ_per_mol": 17.4}, {"hydrogen_bonds_given_to_the_outer_waters": 2, "hydrogen_bonds_taken_from_them": 3, "ωB97M-V_charge_on_them_e": 0.05, "ωB97M-V_chemical_potential_less_that_with_no_outer_waters_kJ_per_mol": 14.0}, {"hydrogen_bonds_given_to_the_outer_waters": 2, "hydrogen_bonds_taken_from_them": 3, "ωB97M-V_charge_on_them_e": 0.04, "ωB97M-V_chemical_potential_less_that_with_no_outer_waters_kJ_per_mol": 11.1}]}, {"species": "[TeO(HO₂)₂(OH)₃]⁻", "spin": "singlet", "coordination_number": 6, "shape": "octahedral", "opposite_each_other": ["O and OH", "O of HO₂ and OH", "O of HO₂ and OH"], "bonds_to_the_centre": [{"donor": "O of HO₂", "B3LYP-D4_lengths_Å": [2.074, 2.081], "ωB97M-V_bond_orders": [0.48, 0.48]}, {"donor": "O", "B3LYP-D4_lengths_Å": [1.865], "ωB97M-V_bond_orders": [0.89]}, {"donor": "OH", "B3LYP-D4_lengths_Å": [1.982, 1.983, 1.988], "ωB97M-V_bond_orders": [0.58, 0.6, 0.58]}], "ωB97M-V_charges_e": {"Te": 2.73, "HO₂, on average": -0.58, "O": -1.09, "OH, on average": -0.49}, "the_ligands'_movable_protons_are_on": {"O": 2}, "most_positive_proton": {"on": "O", "ωB97M-V_charge_e": 0.425, "B3LYP-D4_bond_length_Å": 0.977}, "ωB97M-V_levels_eV": {"highest filled": -9.619, "lowest empty": -0.285}, "ωB97M-V_dipole_D": 7.84, "ωB97M-V_SMD_solvation_energy_kJ_per_mol": -304.9, "CCSD_T1_diagnostic": 0.0167, "B3LYP-D4_zero_point_energy_kJ_per_mol": 201.3, "symmetry_number": 1, "searched": {"relaxations by the learned potential": 528, "constitutions ranked by DFT": 58, "forms that DFT began to relax": 18}, "B3LYP-D4_atoms_Å": "Te 0.000 0.000 0.000; O -2.213 1.768 0.723; O -0.931 1.357 1.263; O 0.052 -2.152 2.016; O -0.859 -1.548 1.094; O -1.502 0.007 -1.106; O 1.023 1.461 -0.866; O 1.441 0.126 1.357; O 0.988 -1.382 -1.032; H -2.291 1.185 -0.087; H 0.451 -2.874 1.494; H 0.552 1.717 -1.679; H 1.328 -0.640 1.957; H 1.946 -1.251 -0.917", "its_clusters_with_outer_waters": [{"hydrogen_bonds_given_to_the_outer_waters": 3, "hydrogen_bonds_taken_from_them": 7, "ωB97M-V_charge_on_them_e": -0.14, "B3LYP-D4_bonds_to_the_centre_Å": {"O of HO₂": [2.07, 2.074], "O": [1.883], "OH": [1.962, 1.972, 1.988]}, "ωB97M-V_chemical_potential_less_that_with_no_outer_waters_kJ_per_mol": -7.5}], "the_first_cluster's_B3LYP-D4_atoms_Å": "Te 0.000 0.000 0.000; O -1.906 1.979 0.980; O -0.755 1.250 1.467; O 0.059 -2.612 1.341; O -0.824 -1.506 1.164; O -1.628 0.194 -0.925; O 0.970 1.504 -0.830; O 1.592 -0.060 1.189; O 0.734 -1.330 -1.240; H -2.177 1.429 0.189; H -0.245 -3.224 0.603; H 0.591 1.744 -1.730; H 1.598 -0.913 1.660; H 1.717 -1.485 -1.100; O 3.545 0.960 -1.777; H 3.298 1.026 -2.726; H 2.703 1.183 -1.321; O -3.506 -1.737 -3.989; H -3.117 -2.365 -4.616; H -2.871 -0.978 -3.962; O 0.159 2.339 -3.235; H -0.606 1.774 -3.488; H -0.192 3.249 -3.066; O -0.778 4.774 -2.442; H -0.235 5.540 -2.682; H -0.556 4.582 -1.494; O -1.539 -0.920 3.807; H -1.695 -1.807 4.162; H -1.288 -1.073 2.870; O -1.661 0.283 -3.626; H -0.862 -0.245 -3.875; H -1.658 0.243 -2.633; O -0.998 -4.067 -0.616; H -0.379 -4.157 -1.356; H -1.686 -3.418 -0.932; O -2.871 -2.237 -1.294; H -2.436 -1.367 -1.112; H -3.128 -2.182 -2.241; O 0.685 -1.122 -4.003; H 1.327 -0.408 -4.205; H 0.722 -1.211 -3.024; O 3.374 -1.661 -1.093; H 3.563 -0.731 -1.387; H 3.659 -2.224 -1.828; O -0.133 3.974 0.091; H 0.452 3.227 -0.152; H -0.920 3.499 0.430; O 2.349 1.137 -4.301; H 1.602 1.726 -4.029; H 2.687 1.497 -5.135"}], "run_times": ["a search by a learned potential (OrbMol-v2, with a cheap continuum), with single points by B3LYP-D4 in C-PCM water in PySCF, 4 runs (3 to 17 atoms): 18 to 188 s each on 8 vCPUs (AMD EPYC, Intel Xeon).", "relaxation of the likeliest forms by B3LYP-D4 in C-PCM water, in PySCF, 5 runs (13 to 17 atoms): 60 to 965 s each on 8 vCPUs (AMD EPYC, Intel Xeon).", "a search by a learned potential (OrbMol-v2, with a cheap continuum), with single points and forces by B3LYP-D4 in C-PCM water in PySCF, 4 runs (13 to 17 atoms): 215 to 446 s each on 8 vCPUs (AMD EPYC, Intel Xeon).", "relaxation of the likeliest forms by B3LYP-D4 in C-PCM water, in PySCF, 2 runs (3 to 4 atoms): 17 to 22 s each on 4 vCPUs (AMD EPYC).", "vibrations by B3LYP-D4 in C-PCM water, in PySCF, 2 runs (3 to 4 atoms): 5 to 9 s each on 4 vCPUs (AMD EPYC).", "def2-TZVPD single points in PySCF, in four functionals in SMD water, and in ωB97M-V also in C-PCM and a vacuum, 10 runs (3 to 14 atoms): 11 to 475 s each on 4 vCPUs (AMD EPYC, Intel Xeon).", "vibrations by B3LYP-D4 in C-PCM water, in PySCF, 2 runs (13 to 14 atoms): 167 to 193 s each on 16 vCPUs (AMD EPYC).", "a search of outer waters by a learned potential (OrbMol-v2, with a cheap continuum), 5 runs (40 to 50 atoms): 583 to 712 s each on 32 vCPUs (AMD EPYC, Intel Xeon).", "relaxation with outer waters by B3LYP-D4 in C-PCM water, in PySCF, 5 runs (40 to 50 atoms): 251 to 848 s each on 16 vCPUs (AMD EPYC, Intel Xeon).", "vibrations with outer waters by B3LYP-D4 in C-PCM water, in PySCF, 7 runs (40 to 50 atoms): 796 to 2,003 s each on 32 vCPUs (AMD EPYC, Intel Xeon).", "def2-TZVPD single points in PySCF, in three functionals in SMD water, 2 runs (49 to 50 atoms): 1,041 to 1,564 s each on 16 vCPUs (AMD EPYC, Intel Xeon).", "def2-TZVPD single points in PySCF, in three functionals in SMD water, 3 runs (40 atoms): 822 to 1,223 s each on 8 vCPUs (AMD EPYC)."]}